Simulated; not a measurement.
{"formula": "Ca3MgAg8", "space_group": "R3m", "property": "plasma frequency and Fermi velocity", "method": {"name": "r²SCAN", "program": "The DFT code and BoltzTraP2 26.3.1", "known_error": "In our tests on 28 metals, its plasma frequencies missed the measured ones by 13% in the median and were mostly too high, most of all in the magnets Fe and FeSn, at 1.7 and 2.6 times the measured."}, "notes": ["BoltzTraP2 interpolated the bands from 4336 irreducible k-points. The sums over the Fermi surface are at 300 K, without spin–orbit coupling. The plasma frequency is Drude's, unscreened. All electrons are taken to have one mean free path λ, which isn't calculated. Correlations that make electrons heavier are left out."], "values": {"plasma_frequency_eV": 4.76, "rms_fermi_velocity_1e5_m_per_s": 6.32, "resistivity_times_mean_free_path_1e-16_ohm_m2": 15.0, "lowest_plasma_frequency_eV": 4.47, "highest_plasma_frequency_eV": 5.29, "resistivity_times_mean_free_path_along_best_axis_1e-16_ohm_m2": 12.8, "resistivity_times_mean_free_path_along_worst_axis_1e-16_ohm_m2": 16.4}, "structure": {"cell": {"a": 5.639, "c": 27.809}, "sites": [["Ca", "3a", 0, 0, 0], ["Ca", "3a", 0, 0, 0.1283], ["Ca", "3a", 0, 0, 0.5121], ["Mg", "3a", 0, 0, 0.6331], ["Ag", "3a", 0, 0, 0.3172], ["Ag", "3a", 0, 0, 0.8177], ["Ag", "9b", 0.167, 0.833, 0.4001], ["Ag", "9b", 0.1674, 0.8326, 0.9016]], "relaxed_in": "r²SCAN", "starting_structure": "a calculated one from the Alexandria database"}, "ground_state": {"method": "r²SCAN", "program": "dft", "energy_above_hull_meV_per_atom": 34, "magnetic_order": "none"}, "notes_on_the_results": {"notes": ["The plasma frequency is 4.47 eV in the ab plane and 5.29 along c, with a root mean square of 4.76. On their own k-mesh, these sums have 0.46 states per eV and atom at the Fermi level.", "The resistivity times λ is 16.4 × 10⁻¹⁶ Ω m² in the ab plane and 12.8 along c, with a harmonic mean of 15.0."]}, "run_times": {"this_property": ["r²SCAN single point with band energies (12 atoms, 196 k-points, bands at 35 k-points): 32 s on 4 vCPUs (AMD EPYC).", "r²SCAN single point with band energies, 16 runs (12 atoms, 196 k-points): from 16 s (bands at 98 k-points) to 70 s (bands at 320 k-points) on 16 vCPUs, summing to 14 min.", "BoltzTraP2, band interpolation and Boltzmann transport, 5 runs (12 atoms, 8 bands): from 10 s (213 irreducible k-points) to 16 s (1,513 irreducible k-points) on 4 vCPUs (AMD EPYC), summing to 61 s.", "BoltzTraP2, band interpolation and Boltzmann transport (12 atoms, 8 bands, 4,336 irreducible k-points): 72 s on 32 vCPUs (Intel Xeon).", "Together these used 4.4 vCPU-hours."]}}